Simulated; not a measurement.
{"formula": "Ba", "space_group": "Im-3m", "property": "the elastic constants, and the bulk, shear and Young's moduli, in a hybrid", "method": {"name": "small strains in a hybrid, starting from the crystal as relaxed in HSEsol", "program": "dft", "run_in": "HSEsol", "as_run": ["The DFT code strained the relaxed crystal in HSEsol. Its stresses are corrected for a coarse k-mesh by runs of r²SCAN. r²SCAN has next to no gap there, so that correction is rough."], "in_general": "The crystal is strained slightly along each independent direction, in the hybrid that relaxed it and its own magnetic order. Each cell's atoms are relaxed on a coarse k-mesh, and r²SCAN's change of stress on a fine one corrects for that, except in a magnetic or correlated insulator, or where a strain nearly closes r²SCAN's gap. The moduli are Hill's means at 0 K. The DFT code relaxes the crystal and each strained cell's atoms, and gives the stresses. Our own scripts combine them and fit the constants."}, "caution": "Some of these results are doubtful; see the notes after them.", "values": {"bulk_modulus_in_GPa": 9, "shear_modulus_in_GPa": 6, "Young's_modulus_in_GPa": 15}, "structure": {"cell": {"a": 5.014}, "sites": [["Ba", "2a", 0, 0, 0]], "relaxed_in": "HSEsol", "starting_structure": "a measured one from the Crystallography Open Database"}, "notes_on_the_results": {"notes": ["The DFT code strained the relaxed crystal in HSEsol. Its stresses are corrected for a coarse k-mesh by runs of r²SCAN. r²SCAN has next to no gap there, so that correction is rough.", "Elastic constants in GPa (atoms relaxed under strains of about 2%): C₁₁ = 12.1, C₁₂ = 7.2, C₄₄ = 10.7.", "A polycrystal, by Hill's mean: bulk modulus 8.9 GPa, shear modulus 5.9 GPa, Young's modulus 14.6 GPa, Poisson's ratio 0.23. The crystal is so anisotropic that the mean is only a rough guide, since Reuss's and Voigt's bounds put the shear modulus between 4.5 and 7.4 GPa.", "With 1,000 k-points on the coarse mesh in place of 729, the bulk and shear moduli are 8.7 and 5.9 GPa, and single strains' stiffnesses move by up to 3%.", "Held at the hybrid's lattice and not its own, and with its atoms relaxed, r²SCAN gives a bulk modulus of 9.2 GPa and a shear modulus of 6.2 GPa."], "on_the_method": {"caveats": ["With 1,000 k-points on the coarse mesh in place of 729, the bulk and shear moduli are 8.7 and 5.9 GPa, and single strains' stiffnesses move by up to 3%."]}}, "run_times": {"this_calculation": ["r²SCAN relaxation in a fixed cell for the elastic constants (1 atom, 19×19×19 k-mesh, 1 step): 3 s on 4 vCPUs (AMD EPYC).", "r²SCAN relaxation in a fixed cell for the elastic constants, 2 runs (1 atom, 19×19×19 k-mesh, 1 step): 6 to 9 s each on 16 vCPUs (Intel Xeon).", "HSEsol relaxation in a fixed cell for the elastic constants, 2 runs (1 atom, 9×9×9 k-mesh, 1 step): 24 to 26 s each on 16 vCPUs (AMD EPYC).", "r²SCAN single point for the elastic constants, 6 runs (1 atom): from 2 s (9×9×9 k-mesh) to 8 s (19×19×19 k-mesh) on 4 vCPUs (AMD EPYC), summing to 23 s.", "HSEsol single point for the elastic constants, 2 runs (1 atom, 10×10×10 k-mesh): 29 to 45 s each on 16 vCPUs.", "Together these used 39 vCPU-minutes."]}}